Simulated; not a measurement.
{"material": "amorphous Sn₄₇Zn₄₀In₁₃ oxide", "nominal_atomic_percent": {"In": 5.13, "O": 60.55, "Sn": 18.54, "Zn": 15.78}, "how_its_cells_were_made": "The learned potential PET-MAD-S 1.6 cooled 6 melts of about 100 atoms (starting temperature 3100 to 3800 K) at 69 to 650 K/ps, with its pressure corrected to DFT's, to 45% of their starting temperature, and then to 300 K in a few ps. VASP, in r²SCAN+rVV10 without spin, then relaxed each glass's atoms and volume at 0 K. Springs kept the hot anions from pairing. So fast a quench leaves more disorder than a real glass has, and the composition may really crystallise or unmix.", "cell": "Number 3 of 6. One cell's values scatter about the glass's.", "atoms_in_the_cell": {"In": 6, "O": 61, "Sn": 18, "Zn": 16}, "structure": {"method": "A learned potential's quench, last relaxed in r²SCAN+rVV10 by our DFT code.", "cubic_cell_side_angstrom": 10.927, "positions_angstrom": {"In": [[5.5, 6.66, 4.49], [1.54, 4.35, 0.28], [3.65, 9.3, 2.92], [7.53, 8.54, 10.07], [4.57, 8.13, 7.8], [3.51, 2.77, 8.78]], "O": [[0.7, 6.48, 2.93], [2.1, 2.59, 10.26], [10.08, 9.59, 1.64], [10.56, 0.91, 10.58], [1.87, 0.53, 4.92], [4.62, 9.96, 1.25], [9.61, 4.83, 4.97], [5.95, 8.01, 6.12], [4.24, 5.39, 3.42], [7.3, 10.22, 0.54], [9.32, 3.51, 2.86], [7.33, 5.93, 3.41], [10.8, 10.51, 7.31], [8.09, 7.72, 1.03], [6.37, 0.27, 6.29], [9.55, 1.34, 5.46], [9.12, 8.19, 3.62], [10.62, 2.63, 7.55], [6.35, 8.51, 3.39], [3.89, 10.19, 7.45], [3.54, 7.74, 4.32], [0.78, 6.32, 10.33], [6.23, 4.25, 1.63], [4.26, 0.78, 9.66], [5.55, 6.3, 8.29], [2.08, 1.36, 7.77], [1.55, 9.62, 2.63], [0.46, 8.41, 5.15], [1.43, 5.61, 6.26], [8.68, 5.14, 0.52], [10.92, 1.15, 2.88], [9.04, 9.85, 9.46], [6.59, 5.24, 5.77], [1.53, 9.85, 10.42], [8.57, 1.38, 1.55], [7.82, 10.72, 3.65], [5.23, 3.82, 9.82], [8.06, 4.43, 8.27], [1.47, 3.84, 2.39], [5.78, 6.77, 0.17], [3.5, 4.9, 0.74], [10.71, 5.28, 8.12], [8.31, 6.89, 9.09], [3.69, 2.63, 3.8], [10.56, 3.78, 10.46], [3.55, 7.52, 9.75], [2.67, 7.68, 7.24], [7.53, 1.02, 8.57], [2.85, 4.95, 8.87], [0.89, 2.94, 5.13], [5.08, 1.95, 1.73], [7.07, 2.38, 3.89], [5.96, 9.3, 8.92], [8.39, 9.61, 6.19], [8.89, 6.99, 6.43], [2.33, 1.06, 1.69], [3.06, 7.68, 1.5], [0.12, 7.99, 8.24], [4.73, 10.58, 4.32], [7.77, 2.53, 10.52], [5.3, 2.28, 7.69]], "Sn": [[0.09, 8.39, 3.14], [8.98, 1.56, 3.54], [8.54, 0.58, 10.52], [9.63, 5.49, 9.74], [6.64, 9.65, 5.06], [7.33, 6.16, 7.38], [10.88, 4.28, 6.37], [4.35, 3.81, 2.24], [4.47, 5.67, 9.95], [0.67, 0.01, 1.25], [5.59, 0.23, 8.16], [10.06, 8.66, 6.63], [1.51, 6.4, 8.23], [0.56, 1.22, 6.33], [6.8, 3.03, 8.85], [1.77, 2.06, 3.44], [7.16, 5.99, 1.43], [8.0, 9.29, 2.25]], "Zn": [[7.58, 4.16, 4.38], [4.58, 8.36, 0.33], [0.43, 2.28, 9.32], [10.92, 9.73, 9.21], [2.69, 6.36, 2.83], [1.88, 7.91, 0.01], [9.36, 3.26, 0.96], [10.81, 4.69, 3.28], [4.01, 0.74, 0.66], [8.78, 6.58, 4.56], [8.37, 0.55, 6.78], [5.34, 1.44, 3.79], [2.07, 7.29, 5.45], [3.42, 10.83, 5.74], [2.6, 10.79, 8.96], [6.89, 2.42, 1.44]]}}, "density": {"method": "The volume that VASP's r²SCAN+rVV10 gave after the learned potential's quench.", "known_error": "It was 4% from the measured density (root mean square) in 45 oxide glasses and dense films.", "g_per_cm3": 6.17}, "thermal_conductivity": {"method": "Calculated by the harmonic theory of Allen and Feldman, in r²SCAN+rVV10 without spin, by our plane-wave PAW DFT code. That relaxed the cell's atoms again at its volume, to 0.003 eV/Å, and found its force constants by perturbation theory, at 500 eV and Γ. They were interpolated to 4×4×4 wavevectors, with the long-ranged forces of the Born charges. A mode's diffusivity sums its couplings to the others by the heat flux, and we gave that sum's delta function a Gaussian's standard deviation of 0.99 meV, which is four spacings of the lower half of the modes. The modes have Bose–Einstein statistics, and the structure is frozen at every temperature. Anharmonicity, the long free paths of sound waves, any electrons' heat and a film's interfaces are left out.", "known_error": "It usually reads low, and it failed its check on films. For about 55 bulk oxide glasses at room temperature, it gave a median 0.8 of the measured value, and 0.65 to 1.1 for eight in ten. About a quarter of those were measured as diffusivities, which we multiplied by our own heat capacities. For 19 oxide and nitride films the median was 0.8 too, but that range was 0.5 to 1.6, and it predicted the changes between one laboratory's films no better than assuming none. In–Zn and In–Ga–Zn oxides read 0.45 to 0.75, and no oxide of Hf or Zr could be checked. Other temperatures are nearly unchecked, and the cold values can be much lower still, as Si₃N₄'s was at 100 K.", "at_300_k_w_per_m_k": 0.794, "along_x_y_and_z_at_300_k_w_per_m_k": [0.757, 0.812, 0.812], "by_temperature_w_per_m_k": {"100 K": 0.441, "150 K": 0.581, "200 K": 0.679, "250 K": 0.746, "300 K": 0.794, "400 K": 0.852, "500 K": 0.883, "600 K": 0.902}}, "dielectric_response": {"method": "Perturbation theory in r²SCAN+rVV10 by our DFT code, on a shifted 2×2×2 mesh, with the ions' part from the harmonic modes at Γ. One soft mode can dominate that part in a cell.", "known_error": "These weren't themselves checked against measurements. In 356 oxide cells both constants were a median 2% above those of a method in VASP, whose static constant erred by about 25% against measured oxides. That one was 1.6 to 1.8 times too high for five of nine films with much La or Zr, and only 0.4 to 0.6 of the four highest measured constants, those of Nb₂O₅, SrTa₂O₆, LaLuO₃ and a bismuth borate.", "electronic_dielectric_constant": 4.24, "static_dielectric_constant": 16.4, "mean_born_charges_e": {"In": 3.23, "O": -2.06, "Sn": 4.0, "Zn": 2.14}}, "notes_on_the_results": {"remarks": ["2 of the 6 melts showed Bragg peaks at first, and ended amorphous only when cooled again, faster."]}, "run_times": ["r²SCAN+rVV10 relaxation, perturbation theory with a field and Allen–Feldman sums in our DFT code (101 atoms): 789 s on 16 vCPUs (AMD EPYC)."]}